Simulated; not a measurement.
{"material": "Pm-3m TiTc(100) on I4₁md TaAs(001)", "family": "joints between two conductors", "design": {"substrate": "TaAs", "film": "TiTc", "fit": 1}, "method": "One abrupt interface between two stoichiometric slabs in vacuum, at 0 K, with the film strained to the substrate. Indices are on the axes of each space group's standard setting. Each crystal was relaxed beforehand in r²SCAN+rVV10 in VASP. The learned potential PET-MAD ranked its faces and endings, and with D3 chose the arrangement, and but for magnetic metals and some other magnets set the film's thinning and inner displacements and each slab's far face, which DFT holds as they are. On earlier builds of our DFT code (PAW, 480 eV, dipole correction), r²SCAN+rVV10 first relaxed up to 6 Å on each side of the interface, and the same atoms of each slab alone, for up to three pairs of endings. The reported pair is the one that then had the highest work of separation less the cost of its two cuts, which is the potential's less what the bare slabs gain in DFT. The (001) of TaAs is cut with its metal outermost. Wherever its bare slab's outer plane isn't yet wholly of As, the method starts that slab again with its outer bilayer slid and turned over, so that each Ta lies over an atom of As in the next bilayer, and each As over one of Ta. The film is then joined to the substrate again. PET-MAD, with D3, tries 48 placings of the two relaxed slabs as rigid bodies, and r²SCAN+rVV10 relaxes the best. That cell ends 0.26 J/m² below the first, so it's reported, and its positions from the learned potential are that placing's. In the reported joined cell, TaAs's outer plane is partly of Ta and partly of As. The other bare slab is the search's own, and may not be its lowest.", "check_against_measurements": {"summary": "The works were compared with published values for 30 pairs. The 6 pairs of solid elements, whose values rest on estimated surface energies, were 0.27 J/m² off (root mean square), but the 24 of a metal on a carbide, nitride or boride, mostly measured as liquid drops and then raised by 28% (the median by which the solid metals' calculated surface energies exceed their liquids' measured surface tensions), were 1.3 J/m² too high on average, and their differences hardly beat predicting none (1.15 against 1.26 J/m²). The work functions of 41 faces, nearly all of elements, were 0.31 eV off, and 0.11 eV too low on average. Works between other compounds, and the distance, are unchecked. About a fifth of the library was added after this comparison: most of its magnets, ordered alloys and semimetals, every crystal of over 24 atoms, and those with Pr, Nd or a noble gas.", "properties": {"work of separation": {"bar": "missed, with an error in a change of 1.18 J/m², against a bar of 0.45 and 1.44 for predicting no change", "least_change_taken_as_resolved": "1.45 J/m²"}, "contact potential": {"bar": "missed, with an error in a change of 0.41 eV, against a bar of 0.30 and 0.82 for predicting no change", "least_change_taken_as_resolved": "0.45 eV"}}}, "warnings": ["Nothing tests how far the two crystals would react in time, or whether this interface could be grown. Other faces, endings or oxygen contents can give very different values."], "caution": "Some of these results are doubtful; see the notes after them.", "substrate": {"formula": "TaAs", "space_group": "I4_1md", "lattice_lengths_A": [3.437, 3.437, 11.67], "face": "(001)", "cells_in_the_ending": 1, "outer_planes_before_relaxing": "Ta, As at 1.0 Å, Ta at 2.9 Å", "on_the_relaxed_bare_face": "each element's outermost atom lies at a depth of 0.0 Å for As and 1.2 Å for Ta", "bare_work_function_eV": 4.42}, "film": {"formula": "TiTc", "space_group": "Pm-3m", "lattice_lengths_A": [3.088, 3.088, 3.088], "face": "(100)", "cells_in_the_ending": 1, "outer_planes_before_relaxing": "Tc, Ti at 1.5 Å", "on_the_relaxed_bare_face": "each element's outermost atom lies at a depth of 0.0 Å for Tc and 1.4 Å for Ti", "note": "The lattice lengths are the unstrained crystal's, and the bare levels the strained film's.", "bare_work_function_eV": 4.31}, "fit": "5 cells of TiTc(100) on 4 of TaAs(001), with [02-1] along [010], in 47.3 Å² and 72 atoms; the film is strained by −0.4% and −0.4% in the plane and +0.5% along its normal", "values": {"work_of_separation_J_per_m2": 3.37, "shortest_distance_across_A": 2.38, "contact_potential_eV": -0.11}, "standard_errors": {}, "definitions": {"work_of_separation_J_per_m2": "The energy to part the interface into two relaxed slabs, with the film still strained.", "shortest_distance_across_A": "The shortest distance between an atom of the substrate and one of the film.", "contact_potential_eV": "The film's work function less the substrate's, on the bare faces that join."}, "search": ["the learned potential PET-MAD, with D3's dispersion, relaxed 32 placings of 2 pairs of endings, and has a work of separation of 5.71 J/m² for the first joined cell, against its own bare slabs", "TaAs ends, before relaxing and in one cell of its face, in Ta, As at 1.0 Å, Ta at 2.9 Å", "TiTc ends, before relaxing and in one cell of its face, in Tc, Ti at 1.5 Å"], "other_endings": [], "bonding": "shortest distance across 2.38 Å (Tc–As, the film's atom first); contacts within 1.17 times their covalent radii and 0.7 Å of both atoms' shortest: Tc–As 27.5 per nm² at 2.38–2.78 Å, Tc–Ta 10.6 per nm² at 2.61–3.05 Å, Ti–As 4.2 per nm² at 2.67–2.75 Å", "structure": {"cell_A": [[6.875, 0.0, 0.0], [0.0, 6.875, 0.0], [0.0, 0.0, 35.84]], "symbols": "As Ta As Ta As Ta As Ta As Ta As Ta As Ta As Ta As Ta As Ta As Ta As Ta As Ta As Ta As Ta As Ta Ti Tc Ti Tc Ti Tc Ti Tc Ti Tc Ti Tc Ti Tc Ti Tc Ti Tc Ti Tc Ti Tc Ti Tc Ti Tc Ti Tc Ti Tc Ti Tc Ti Tc Ti Tc Ti Tc Ti Tc", "substrate_atoms": 32, "positions_from_the_learned_potential_A": [[0.0, 1.71, 6.8], [1.73, 3.43, 7.76], [0.0, 6.87, 9.77], [1.72, 1.72, 10.75], [1.72, 6.87, 12.66], [3.44, 1.72, 13.68], [3.44, 5.15, 16.52], [5.16, 3.43, 15.34], [0.0, 5.15, 6.8], [1.73, 6.86, 7.76], [0.0, 3.44, 9.77], [1.72, 5.15, 10.75], [1.72, 3.44, 12.66], [3.44, 5.15, 13.67], [0.0, 1.72, 16.52], [5.16, 6.87, 15.34], [3.44, 1.71, 6.8], [5.16, 3.43, 7.76], [3.44, 6.87, 9.77], [5.16, 1.72, 10.75], [5.16, 6.87, 12.66], [0.0, 1.72, 13.67], [0.0, 5.15, 16.52], [1.72, 3.43, 15.34], [3.44, 5.15, 6.8], [5.16, 6.86, 7.76], [3.44, 3.44, 9.77], [5.16, 5.15, 10.75], [5.16, 3.44, 12.66], [0.0, 5.15, 13.68], [3.44, 1.72, 16.52], [1.72, 6.87, 15.34], [5.84, 0.33, 29.04], [5.15, 5.15, 27.74], [5.84, 0.34, 26.11], [5.15, 5.15, 24.61], [5.85, 0.35, 23.05], [5.15, 5.15, 21.53], [5.89, 0.35, 19.96], [5.15, 5.15, 18.45], [0.34, 4.46, 29.04], [6.53, 2.4, 27.74], [0.34, 4.46, 26.11], [6.53, 2.4, 24.61], [0.33, 4.46, 23.09], [6.51, 2.41, 21.45], [0.32, 4.48, 20.11], [6.36, 2.88, 18.43], [3.09, 5.83, 29.04], [2.4, 3.77, 27.74], [3.09, 5.84, 26.11], [2.4, 3.77, 24.61], [3.1, 5.83, 23.09], [2.4, 3.73, 21.51], [3.11, 5.82, 20.11], [2.27, 4.08, 18.45], [4.47, 3.08, 29.04], [3.78, 1.02, 27.74], [4.46, 3.09, 26.11], [3.78, 1.02, 24.61], [4.45, 3.07, 23.05], [3.79, 1.01, 21.45], [4.42, 3.07, 19.96], [3.94, 0.54, 18.43], [1.72, 1.71, 29.04], [1.03, 6.52, 27.74], [1.71, 1.71, 26.11], [1.03, 6.52, 24.61], [1.71, 1.71, 23.04], [1.03, 6.56, 21.51], [1.71, 1.71, 19.87], [1.16, 6.21, 18.45]], "relaxed_positions_A": [[0.0, 1.71, 6.8], [1.73, 3.43, 7.76], [0.0, 6.87, 9.77], [1.72, 1.72, 10.75], [1.73, 6.87, 12.66], [3.47, 1.71, 13.63], [3.77, 6.23, 17.26], [5.46, 3.93, 16.46], [0.0, 5.15, 6.8], [1.73, 6.86, 7.76], [0.0, 3.44, 9.77], [1.72, 5.15, 10.75], [1.73, 3.43, 12.67], [3.45, 5.15, 13.65], [0.03, 1.47, 16.53], [5.18, 6.87, 15.33], [3.44, 1.71, 6.8], [5.16, 3.43, 7.76], [3.44, 6.87, 9.77], [5.16, 1.72, 10.75], [5.17, 6.89, 12.66], [0.04, 1.71, 13.72], [0.99, 5.08, 17.18], [1.58, 3.54, 15.34], [3.44, 5.15, 6.8], [5.16, 6.86, 7.76], [3.44, 3.44, 9.77], [5.16, 5.15, 10.75], [5.19, 3.43, 12.73], [-0.02, 5.18, 13.69], [3.44, 2.18, 16.27], [1.92, 6.85, 15.36], [6.62, 0.87, 28.95], [5.93, 5.69, 27.65], [6.62, 0.88, 26.02], [5.93, 5.69, 24.52], [6.61, 0.87, 22.97], [5.92, 5.68, 21.43], [6.59, 0.89, 19.95], [5.86, 5.68, 18.36], [1.12, 5.0, 28.95], [7.31, 2.94, 27.65], [1.12, 5.0, 26.02], [7.3, 2.94, 24.52], [1.11, 4.99, 22.97], [7.3, 2.94, 21.43], [1.12, 5.02, 19.92], [7.27, 2.98, 18.35], [3.87, 6.37, 28.95], [3.18, 4.31, 27.65], [3.87, 6.38, 26.02], [3.18, 4.31, 24.52], [3.86, 6.37, 22.96], [3.17, 4.3, 21.4], [3.82, 6.38, 19.93], [3.16, 4.12, 18.21], [5.24, 3.62, 28.95], [4.56, 1.56, 27.65], [5.24, 3.63, 26.02], [4.55, 1.56, 24.52], [5.23, 3.62, 22.96], [4.55, 1.56, 21.4], [5.24, 3.62, 19.86], [4.67, 1.55, 18.2], [2.49, 2.25, 28.95], [1.81, 7.06, 27.65], [2.49, 2.25, 26.02], [1.8, 7.06, 24.52], [2.5, 2.24, 22.96], [1.8, 7.07, 21.41], [2.49, 2.24, 19.9], [1.68, 7.18, 18.21]], "largest_force_eV_per_A": 0.085}, "notes_on_the_results": {"warnings": ["TaAs has few states at its Fermi level, which its faces, strain or doping can therefore move, and it's calculated without spin–orbit coupling.", "The joined cell has rearranged, moving an atom of As in TaAs by 2.4 Å, and another search could end elsewhere.", "The crystals have begun to react or mix, and the values include that. These atoms have lost at least half of their shortest bonds to their own crystal, and are bonded to the other: 2 As of TaAs (from Ta to Tc).", "Alone, the slab of TaAs has rearranged, moving an atom of Ta by 2.1 Å. Its bare levels are that slab's, and the work is measured against it.", "The new slab is one more start, and not a search of the face's reconstructions, and the second joined cell is one more placing. A lower joined cell would have a higher work, and could have another line-up and dipole. The comparison with measurements had each search's own bare slabs and joined cell, so it doesn't test a work that is found this way."]}, "run_times": ["structure search with the learned potential PET-MAD and D3 (72 atoms): 163 s on 16 vCPUs (AMD EPYC).", "r²SCAN+rVV10 relaxation of a slab in our DFT code, 3 runs (32 to 72 atoms): 101 to 280 s each on 16 vCPUs (AMD EPYC, Intel Xeon).", "r²SCAN+rVV10 single point of a slab in our DFT code (72 atoms): 381 s on 60 vCPUs (Intel Xeon).", "r²SCAN+rVV10 single point of a slab in our DFT code, 2 runs (32 to 40 atoms): 102 to 207 s each on 16 vCPUs (AMD EPYC, Intel Xeon).", "r²SCAN+rVV10 single point of a slab in our DFT code, 2 runs (72 atoms): 255 to 402 s each on 32 vCPUs (AMD EPYC).", "r²SCAN+rVV10 single point of a slab in our DFT code, 3 runs (32 to 40 atoms): 76 to 119 s each on 16 vCPUs (AMD EPYC).", "r²SCAN+rVV10 relaxation of a slab in our DFT code, 2 runs (32 to 72 atoms): 50 to 955 s each on 8 vCPUs (AMD EPYC).", "search of a film's placings with the learned potential PET-MAD and D3 (72 atoms): 48 s on 16 vCPUs (AMD EPYC)."]}